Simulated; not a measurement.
{"formula": "NaNiMnTe3", "space_group": "P2_1/m", "property": "magnetic ground state among collinear orders", "method": {"name": "r²SCAN", "program": "dft", "known_error": "On metals of V to Ni other than oxides and halides in our tests, it told rightly whether a magnet has a net moment or is an antiferromagnet in 82 of 96, made strong magnets' net moments 14% too large on average, and gave moments to 13 of 22 that have no magnetic order. Its competing phases and elements may have used any of our builds. Put on one zero, their energies agreed within 0.13 meV per atom in nine of ten, but about one magnetic run in fifty ended in another state."}, "notes": ["The moments are spins alone, and a site's is that within a sphere whose radius is about 0.4 of its atom's shortest bond.", "A label such as Te1 counts that element's sites, in the structure's order.", "The values with spin–orbit coupling rest on a further run, with no atom moved and the spins started along c. All the others leave it out.", "The polarisation is averaged over about 0.1 eV.", "Moments that are too large can reverse the polarisation's sign, as they do in iron.", "In our tests r²SCAN made most magnetic metals' net moments too large, a few by over half. A weak moment can be several times too large, and even a large one may not be real."], "caution": "Some of these results are doubtful; see the notes after them.", "structure": {"cell": {"a": 8.088, "b": 3.961, "c": 10.115, "beta": 105.73}, "sites": [["Na", "2e", 0.2679, 0.25, 0.2054], ["Ni", "2e", 0.4337, 0.25, 0.9195], ["Mn", "2e", 0.828, 0.25, 0.3469], ["Te", "2e", 0.4077, 0.25, 0.6622], ["Te", "2e", 0.7517, 0.25, 0.0554], ["Te", "2e", 0.9303, 0.25, 0.6393]], "relaxed_in": "r²SCAN", "starting_structure": "a calculated one from the Alexandria database"}, "values": {"magnetic_order": "ferrimagnetic", "kind_of_order_is_decided_in_this_method": false, "net_moment_μB_per_formula_unit": 2.56, "magnetisation_T": 0.19, "site_moments_μB": {"Ni": -0.81, "Mn": 3.93, "Te1": -0.15, "Te2": -0.1, "Te3": -0.13}, "spin_polarisation_at_fermi_level_percent": 40, "with_spin_orbit": {"sizes_of_spin_moments_μB": {"Ni": 0.82, "Mn": 3.94, "Te": 0.12}, "net_spin_moment_μB_per_formula_unit": 2.6}, "without_it_on_the_same_k_points": {"sizes_of_spin_moments_μB": {"Ni": 0.82, "Mn": 3.93, "Te": 0.13}, "net_spin_moment_μB_per_formula_unit": 2.53}, "list_of_orders": [{"order": "parallel spins on Mn with Ni opposed", "energy_meV_per_magnetic_atom": 0}, {"order": "spins opposed in none of the Mn–Mn pairs at 3.96 Å, none at 4.07 Å, all at 7.11 Å and none at 7.82 Å", "energy_meV_per_magnetic_atom": 5.5}, {"order": "spins opposed in none of the Mn–Mn pairs at 3.96 Å, all at 4.07 Å, all at 7.11 Å and none at 7.82 Å", "energy_meV_per_magnetic_atom": 6.7}, {"order": "spins opposed in none of the Mn–Mn pairs at 3.96 Å, all at 4.07 Å, none at 7.11 Å and none at 7.82 Å", "energy_meV_per_magnetic_atom": 12.6}, {"order": "spins opposed in all of the Mn–Mn pairs at 3.96 Å, half at 4.07 Å, half at 7.11 Å and half at 7.82 Å", "energy_meV_per_magnetic_atom": 43}]}, "ground_state": {"method": "r²SCAN", "program": "dft", "energy_above_hull_meV_per_atom": 102}, "notes_on_the_results": {"notes": ["By their coarse meshes of k-points, the list's energies can be several meV off.", "The magnetic order is undecided, since the lowest states are too close to rank with confidence. One of them has opposed spins and no net moment, and the values are for another. Spins are parallel out to 2.60 Å, and opposed in all of the Mn–Ni pairs at 3.55 Å and in none of the Mn–Mn pairs at 3.96 Å.", "This is the lowest state found from 27 collinear starts. The list's distances and energies, per Ni or Mn atom, are from rougher runs with fewer k-points, on the structure relaxed from parallel spins. With the two compared states relaxed and with the full k-points, the best other state whose large spins aren't parallel (spins opposed in none of the pairs at 3.96 Å, all at 4.07 Å, all at 7.11 Å and none at 7.82 Å) lies 2.2 meV per Ni or Mn atom higher. The list leaves out further states, from +49 up."]}}